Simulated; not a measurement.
{"series": "The resistance of the (20-25) twin boundary in WC type conductors", "what_changes": "the conductor, and with it any crystal structure and the boundary's lowest form, such as which element lies on its plane", "about": "These values are gathered from the members' own records, and the series may have further members that aren't given here. A pair of members is compared in the methods that have both. The methods disagree on it if two put it in opposite orders, each by more than any stated margin, and it's otherwise too close to tell if one is within that margin. Signs are counted likewise. A percentage is null where the mean size is within the margin. Agreement between methods doesn't show that they're right.", "quantities": [{"quantity": "the specific resistance at 300 K, in fΩ m²", "methods_and_checks": [{"for": ["MoP (WC type)", "TaN (WC type)"], "about": "Landauer transmission from plane-wave DFT, in r²SCAN, PBEsol and LAK (the meta-GGA of Lebeda, Aschebrock and Kümmel), across one flat, ordered boundary that r²SCAN relaxed from potentials' proposals. The resistance leaves out the perfect crystals' ballistic one. We found no usable measurement of the resistance of a boundary or fault in such a compound. On elemental metals' clean boundaries this method missed its lab check, as in earlier studies, since real polycrystals resisted up to several times as much."}, {"for": ["WC (WC type)"], "about": "Landauer transmission from plane-wave DFT, in r²SCAN, PBEsol, LAK (the meta-GGA of Lebeda, Aschebrock and Kümmel) and PBEsol+SOC (with spin–orbit coupling), across one flat, ordered boundary that r²SCAN relaxed from potentials' proposals. The resistance leaves out the perfect crystals' ballistic one. We found no usable measurement of the resistance of a boundary or fault in such a compound. On elemental metals' clean boundaries this method missed its lab check, as in earlier studies, since real polycrystals resisted up to several times as much."}], "members": [{"member": "MoP (WC type)", "note": "Few or none of the search's random starts led straight to this form, so a lower one may well exist. The bicrystal in which it was searched was distorted even in its grains' middles, so thicker grains may have another form. In the transmission's longer slab r²SCAN leaves a force of 0.10 eV/Å on a relaxed atom.", "r²SCAN": 1.91, "PBEsol": 1.75, "LAK": 2.07}, {"member": "TaN (WC type)", "note": "In r²SCAN, PBEsol and LAK: a crystal has few channels. ", "r²SCAN": 87.0, "PBEsol": 85.7, "LAK": 103.0}, {"member": "WC (WC type)", "note": "Few or none of the search's random starts led straight to this form, so a lower one may well exist.", "r²SCAN": 17.5, "PBEsol": 15.3, "LAK": 18.8, "PBEsol+SOC": 13.7}], "agreement": {"margin": 0.02, "all methods": {"on_each_member's_sign": {"agree": 3, "disagree": 0}, "on_each_pair's_order": {"agree": 3, "disagree": 0}}, "PBEsol against r²SCAN": {"on_each_member's_sign": {"agree": 3, "disagree": 0}, "on_each_pair's_order": {"agree": 3, "disagree": 0}, "mean_difference": -1.22, "mean_absolute_difference_as_percent_of_the_mean_size": 3.4, "mean_absolute_difference_in_changes_between_members_as_percent_of_their_mean_size": 2.4}, "LAK against r²SCAN": {"on_each_member's_sign": {"agree": 3, "disagree": 0}, "on_each_pair's_order": {"agree": 3, "disagree": 0}, "mean_difference": 5.82, "mean_absolute_difference_as_percent_of_the_mean_size": 16.4, "mean_absolute_difference_in_changes_between_members_as_percent_of_their_mean_size": 18.6}}}]}